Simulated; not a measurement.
{"formula": "AgAlTeSe", "space_group": "Cc", "property": "surface energy and band edges", "of": {"face": "(1 1 0)", "terminations": ["Se, with Al at 0.52 Å beneath it as cut", "Ag, with Te at 0.83 Å and Ag at 1.48 Å beneath it as cut"]}, "method": {"name": "r²SCAN+rVV10 on a slab, with HSE06 for the band edges that are marked so", "program": "dft", "known_error": "In our tests on ten faces, ionisation energies were on average 0.4 eV off in HSE06 and 0.8 in r²SCAN, and up to 1.1 and 1.7 too low (MgO), and seven faces' affinities 0.3 and 0.4 eV off on average, and up to 0.9 and 1.2; the surface energy is untested."}, "notes": ["The cut breaks 7.6 Ag–Se (2.65 Å) and 2.5 Al–Te (2.61 Å) bonds per nm², for the two new faces together.", "The slab's two sides differ, so its energy and stress are their means, and any pair of numbers is in the order of the terminations.", "The slab is bare and stoichiometric. A learned potential (PET-OMat) chose its cut and starting positions, from which r²SCAN+rVV10 relaxed it, with its middle held. A reconstruction may have been missed.", "The values leave out spin–orbit coupling.", "The remaining notes are on the crystal's structure and ground state.", "r²SCAN+rVV10 puts Cu's and Ag's filled d levels too high, so such a compound's gap is typically 0.6 to 1.1 eV too narrow, and can close."], "caution": "Some of these results are doubtful; see the notes after them.", "structure": {"cell": {"a": 8.705, "b": 8.71, "c": 7.09, "beta": 126.13}, "sites": [["Ag", "4a", 0, 0.1357, 0], ["Al", "4a", 0.023, 0.3859, 0.4986], ["Te", "4a", 0.1528, 0.1362, 0.7495], ["Se", "4a", 0.1247, 0.3927, 0.2487]], "relaxed_in": "r²SCAN+rVV10", "starting_structure": "a calculated one from the Open Quantum Materials Database", "slab": {"atoms": 32, "thickness_A": 21.9, "surface_cell": {"a": 6.16, "b": 7.09, "gamma": 114.6}}}, "values": {"mean_surface_energy_J_per_m2": 0.48, "ionisation_energy_eV": [5.69, 5.4], "electron_affinity_eV": [4.02, 3.73], "ionisation_energy_hse06_eV": [6.01, 5.68], "electron_affinity_hse06_eV": [3.87, 3.54], "mean_tensile_surface_stress_averaged_over_directions_N_per_m": 0.1, "outer_atoms_move_out_from_slab_middle_A": [{"Se": -0.08}, {"Ag": -1.01}]}, "ground_state": {"method": "r²SCAN+rVV10", "program": "dft", "energy_above_hull_meV_per_atom": 25, "magnetic_order": "none"}, "notes_on_the_results": {"notes": ["Relaxing forms new Ag–Ag bonds of 2.88 Å.", "It moves Ag atoms by up to 1.2 Å, so the values are of a face that has rearranged, and may no longer end as it was cut.", "Another cut of this face gives 0.47 J/m², as the mean of its two sides."]}, "run_times": {"this_property": ["The learned potential PET-OMat, first guess at the structure, which DFT may not use (8 atoms): 10 s on 4 vCPUs (AMD EPYC).", "The learned potential PET-OMat, screening and relaxations of candidate slabs, 3 runs (at most 128 atoms): from 54 s (1 face) to 3.2 min (14 faces) on 16 vCPUs (Intel Xeon), summing to 5.0 min.", "r²SCAN+rVV10 relaxation in a fixed cell, 12 runs (9 k-points, cell with vacuum): from 21 s (24 atoms, 6 steps) to 44 s (32 atoms, 5 steps) on 16 vCPUs (AMD EPYC), summing to 6.5 min.", "r²SCAN+rVV10 single point, 11 runs: from 12 s (8 atoms, 54 k-points) to 45 s (24 atoms, 9 k-points, cell with vacuum) on 4 vCPUs (AMD EPYC), summing to 4.6 min.", "r²SCAN+rVV10 single point, 14 runs (cell with vacuum): from 16 s (24 atoms, 12 k-points) to 30 s (32 atoms, 12 k-points) on 16 vCPUs (AMD EPYC), summing to 5.0 min.", "r²SCAN+rVV10 single point with band energies, 6 runs (bands at 20 k-points, cell with vacuum): from 44 s (32 atoms, 12 k-points) to 64 s (40 atoms, 9 k-points) on 16 vCPUs (AMD EPYC), summing to 5.3 min.", "r²SCAN+rVV10 single point with band energies, 2 runs (8 atoms, bands at 1 k-point): 7 s (32 k-points) and 9 s (48 k-points) on 4 vCPUs (AMD EPYC).", "HSE06 single point with band energies (8 atoms, 48 k-points, bands at 3 k-points): 20 s on 16 vCPUs (AMD EPYC).", "HSE06 single point, 6 runs (24 atoms, 4 k-points, cell with vacuum): 28 to 34 s each on 16 vCPUs (AMD EPYC), summing to 3.1 min.", "Together these used 7.1 vCPU-hours.", "These runs were for 6 cuts of its faces together."]}}